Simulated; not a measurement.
{"formula": "Cs2NaFeCl6", "space_group": "Fm-3m", "property": "the gap in a hybrid made for molecules, with unscreened exchange at long range", "method": {"name": "a long-range corrected hybrid, starting from the crystal as relaxed in r²SCAN+U+rVV10 (U = 2.5 eV on Fe)", "program": "dft", "settings": {"hybrid": "CAM-B3LYP"}, "run_in": "CAM-B3LYP", "as_run": ["The DFT code calculated the crystal as relaxed in r²SCAN+U+rVV10, with no atom moved and in its magnetic order, in CAM-B3LYP, which has 19% exact exchange at short range and 65% at long range, with parameters fitted to molecules."], "in_general": "CAM-B3LYP (Yanai et al., 2004) and LC-ωPBE (Vydrov and Scuseria, 2006) lack a crystal's screening. Spin–orbit coupling and zero-point motion are left out. Allowing for those, in our tests CAM-B3LYP's gaps were 1 to 3 eV too wide in semiconductors and main-group oxides, and LC-ωPBE's 4 to 5, reaching 5 and 7 with partly filled d shells. CAM-B3LYP was within about 1 eV in alkali halides and alkaline-earth fluorides. The DFT code gives the levels and the moments. Our own scripts find the band edges, taking levels between the k-mesh's points from a like hybrid of shorter range."}, "values": {"band_gap_by_CAM-B3LYP_in_eV": 6.1}, "structure": {"cell": {"a": 10.265}, "sites": [["Cs", "8c", 0.25, 0.25, 0.25], ["Na", "4a", 0, 0, 0], ["Fe", "4b", 0.5, 0.5, 0.5], ["Cl", "24e", 0.2664, 0, 0]], "relaxed_in": "r²SCAN+U+rVV10 (U = 2.5 eV on Fe)", "starting_structure": "a measured one from the Crystallography Open Database"}, "notes_on_the_results": {"notes": ["The DFT code calculated the crystal as relaxed in r²SCAN+U+rVV10, with no atom moved and in its magnetic order, in CAM-B3LYP, which has 19% exact exchange at short range and 65% at long range, with parameters fitted to molecules.", "Band gap (CAM-B3LYP): 6.10 eV, direct. That is in the zone of the magnetic cell, which is twice as large as the crystal's primitive cell and folds its bands. r²SCAN+U+rVV10's own gap is 2.33 eV, and direct.", "Moments in CAM-B3LYP: Fe 4.14 (4.09 before) μB, with a net moment of 0.00 μB per formula unit."]}, "run_times": {"this_calculation": ["CAM-B3LYP single point (20 atoms, 18 k-points, spin-polarised): 2.2 min on 16 vCPUs (AMD EPYC).", "The DFT code, double-range-separated hybrid single point with band energies (20 atoms, 18 k-points, bands at 5 k-points, spin-polarised): 7.6 min on 16 vCPUs (Intel Xeon).", "Together these used 2.6 vCPU-hours."]}}